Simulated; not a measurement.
{"film": "amorphous SnO₂", "guest": "Mn", "charge": "+4", "method": "Plane-wave PAW DFT in our DFT code, at Γ, in fixed periodic cells with one added atom of the guest. Many starts were proposed by a learned potential, and r²SCAN found every structure here, with a cutoff of 330 eV, coarse grids and a held total spin. Energies are single points at those structures, with a free spin and the program's search for lower electronic states, in r²SCAN, r²SCAN+rVV10 and PBEsol at 570 eV, and in HSE06 and DD-PBE0 at 510 eV. (The cutoffs are smooth, and the program's warnings quote their upper ends, 10% higher.) Another method may prefer another site, spin or path than r²SCAN's. DD-PBE0 is PBE0 with 1/ε∞ of exact exchange, here 0.23. A full shell with a wide gap was tested for a magnetic state only in r²SCAN. There is no spin–orbit coupling, and no thermal or zero-point term. A cell's highest filled and lowest empty Kohn–Sham levels are given where they lie at the guest, shifted for its images, which can put them outside the gap.", "cells": "The film is modelled by 6 periodic cells, with no surface, which were chosen from 8 for a low energy and a wide gap. First the learned potential PET-MAD-S 1.6 quenched them from the melt at a median rate of about 60 K/ps, with springs to keep hot anions from pairing. r²SCAN, in an earlier build of our DFT code, then aged each by keeping whichever of over 100 local disturbances lowered it, and r²SCAN+rVV10 relaxed it to zero stress. This record uses 2 of them.", "check_against_measurements": "This film and charge haven't been checked. In the method's main check, which it missed, singly charged ions' barriers in SiO₂ and As₂Se₃ were about a quarter too low. Six looser comparisons were from 56% too low to 31% too high, and four disputed or doubtful measurements were missed by factors of 2 to 9.", "known_errors": "Cells' barriers scatter by a median 21% of their mean. A missed chain leaves a barrier too high, and a missed site too low. Searched twice as hard from another seed, 11 barriers under 2.8 eV moved by a mean of 7% (37% at worst). Higher ones are usually too high: 11 moved by a mean of 12% (39% at worst), mostly downwards. The RPA, at r²SCAN's structures, differed from 113 full shells' barriers by a mean of 4%, and VASP's r²SCAN from 14 barriers by 1%. In cells four times as large, 9 barriers at charge +1 moved by a mean of 1.4%, and 3 other saddles weren't found again. Real films have rarer and deeper traps, and other defects, than a few small cells do.", "film_alone": {"atoms_in_a_cell": {"O": 70, "Sn": 35}, "density_g_per_cm3": 6.86, "r²SCAN_permittivity_at_Γ_as_a_median_of_three_cells": {"static": 14.66, "optical": 4.26}, "gap_at_Γ_eV": {"r²SCAN": 1.22, "r²SCAN+rVV10": 1.19, "PBEsol": 0.62, "HSE06": 2.26, "DD-PBE0": 2.8}}, "definitions": "A cell's barrier is the highest top on the lowest chain of hops found that takes the guest from its lowest site to a site at least 10 Å away, and counts from the lowest site. The search, in r²SCAN, pulled the guest from the low sites in many directions, ran elastic bands between some of them, converged the saddles that mattered, and relaxed to both sides of each. The other methods were run only at the first site and r²SCAN's one or two highest tops, so they can miss their own highest. It's that atom's own barrier, with no field and no other defect. The charge is the whole cell's, and the barrier has no correction for its images. The film's strain energy is that of its atoms as they stand, with the guest taken away, over the untouched film. Its lasting change compares the last site with the first, each emptied and relaxed. Two of the film's atoms count as bonded up to 0.33 Å over their covalent radii's sum, unless both are Si, Ge, B or P and they share two or more N, O or C neighbours. A bond is listed as broken or made only if their distance also changes by over 0.5 Å, and a metal's contacts with metals, Si or Ge aren't listed.", "this_charge's_mean_energy_over_the_stablest_at_mid-gap_eV": {"r²SCAN": 0.0, "HSE06": 0.0}, "methods_spread_percent_of_r²SCAN's": 7, "methods_agree_on_the_cells'_order": true, "rates": {"about": "log₁₀ of the rate a second of such a move, from each method's mean barrier, with an assumed prefactor of 10¹³ a second, no field, and the film and the charge unchanged. An error of 0.2 eV is 1.5 powers of ten at 400 °C.", "100 °C": {"r²SCAN": -40.5, "r²SCAN+rVV10": -40.6, "PBEsol": -39.7, "HSE06": -36.7, "DD-PBE0": -37.6, "r²SCAN's_slowest_and_fastest_cells": [-44.5, -36.4]}, "400 °C": {"r²SCAN": -16.6, "r²SCAN+rVV10": -16.7, "PBEsol": -16.2, "HSE06": -14.6, "DD-PBE0": -15.1, "r²SCAN's_slowest_and_fastest_cells": [-18.9, -14.4]}}, "by_cell": {"cell 1": {"search": "7 paths that a learned potential proposed, 439 pulls and 26 bands met 325 sites and 69 converged saddles, in 24,449 force calls, of which the last 5,552 gained little or nothing.", "r²SCAN": {"lowest_site": {"film's_bonds_changed": {"broken": {"Sn–O": 13}, "made": {"Sn–O": 15}}, "neighbours_Å": "O 1.81, O 1.90, O 1.93, O 1.95, O 1.95, O 1.97", "guest's_Bader_charge_e": 1.98, "cell's_moment_μB": 3.0, "guest's_Hirshfeld_moment_μB": 2.72, "highest_filled_level": {"over_the_film's_valence_edge_eV": -0.63, "share_on_the_guest": 0.26}, "film's_strain_energy_eV": 6.11, "atoms_within_3.6_Å_of_the_guest_xyz": "O -0.71 -1.60 0.47; O -1.04 0.13 -1.59; O -1.38 1.17 0.67; O 1.22 -0.56 -1.40; O 1.19 1.54 0.04; O 0.53 0.06 1.90; Sn 0.11 2.14 1.75; Sn 0.52 0.85 -2.72; O 1.82 -2.23 0.41; Sn -0.74 -1.39 2.56; Sn 0.36 -3.39 -0.35; Sn -2.25 -1.37 -2.25"}, "highest_top": {"distance_from_the_lowest_site_Å": 5.4, "film's_bonds_changed_since_then": {"broken": {"Sn–O": 20}, "made": {"Sn–O": 16}}, "guest's_Bader_charge_e": 1.91, "cell's_moment_μB": 3.0, "guest's_Hirshfeld_moment_μB": 2.78, "lowest_empty_level": {"over_the_film's_valence_edge_eV": -0.11, "share_on_the_guest": 0.52}, "film's_strain_energy_eV": 6.68}, "hops": [{"top_eV": 3.32, "top_is": "the highest point of a pull or a band, as no saddle converged", "neighbours_at_the_top_Å": "O 1.83, O 1.85, O 1.87, O 2.00, O 2.14", "next_site_eV": 2.29, "neighbours_there_Å": "O 1.77, O 1.78, O 1.83, O 1.85, O 1.94", "guest_moves_Å": 3.5, "film's_largest_move_Å": 1.8, "lesser_sites_passed": 3}, {"top_eV": 3.66, "next_site_eV": 1.13, "neighbours_there_Å": "O 1.79, O 1.85, O 1.91, O 1.91, O 1.96, O 2.07", "guest_moves_Å": 3.4, "film's_largest_move_Å": 2.6, "lesser_sites_passed": 9}, {"top_eV": 2.61, "top_is": "the highest point of a pull or a band, as no saddle converged", "neighbours_at_the_top_Å": "O 1.78, O 1.79, O 1.87, O 1.90, O 1.95", "next_site_eV": 1.44, "guest_moves_Å": 0.0, "film's_largest_move_Å": 1.0}, {"top_eV": 2.39, "neighbours_at_the_top_Å": "O 1.83, O 1.88, O 1.92, O 2.00, O 2.04, O 2.18", "next_site_eV": 1.4, "guest_moves_Å": 1.4, "film's_largest_move_Å": 0.8}, {"top_eV": 3.25, "next_site_eV": 1.83, "guest_moves_Å": 1.7, "film's_largest_move_Å": 1.4, "lesser_sites_passed": 1}, {"top_eV": 3.17, "neighbours_at_the_top_Å": "O 1.80, O 1.85, O 1.90, O 2.01, O 2.11, O 2.51", "next_site_eV": 2.08, "guest_moves_Å": 1.9, "film's_largest_move_Å": 1.0, "lesser_sites_passed": 1}], "film's_bonds_changed_at_the_end": {"broken": {"Sn–O": 17}, "made": {"Sn–O": 15}}, "lasting_change_in_the_film_eV": -0.98}}}, "doubts": ["Some of these results are doubtful; see the notes after them."], "notes_on_the_results": {"doubts": ["At the highest top in cell 2, in r²SCAN, r²SCAN+rVV10 and HSE06, a hole lies in the film, or in a new bond between its anions.", "At the highest top in cell 2, in DD-PBE0, much of the spin lies in the film, away from the guest.", "At the highest top in cell 2, the state in HSE06 and DD-PBE0 has a moment of about 5 μB, but the structure was found with 3.", "At the highest top in cell 2, the program questions the state or energy in HSE06 and DD-PBE0 (changed_orbitals)."]}, "run_times": ["further relaxations at one charge, in r²SCAN at the searches' cutoff, in our DFT code, 2 runs (106 atoms): 142 to 164 s each on one H100.", "a stretch of the search for hops, in r²SCAN at the searches' cutoff, in our DFT code, 7 runs (106 atoms): 626 to 2,686 s each on one H100.", "searches for saddles and their ends with a learned potential, and not DFT, 6 runs (106 atoms): 417 to 878 s each on one shared H100.", "saddles from proposed paths, in r²SCAN at the searches' cutoff, in our DFT code, 3 runs (106 atoms): 404 to 661 s each on one H100.", "bands that could complete a lower chain, in r²SCAN at the searches' cutoff, in our DFT code, 2 runs (106 atoms): 66 to 125 s each on one H100.", "single points in r²SCAN, with the search for lower states, in our DFT code, 9 runs (105 to 106 atoms): 83 to 784 s each on 8 vCPUs (AMD EPYC 9755).", "single points in r²SCAN, then r²SCAN+rVV10, then PBEsol, with the search for lower states, in our DFT code, 4 runs (106 atoms): 235 to 298 s each on 8 vCPUs (AMD EPYC 9755).", "single points in HSE06, then DD-PBE0, with the search for lower states, in our DFT code, 4 runs (106 atoms): 30 to 58 s each on one H100.", "relaxations of the film with the guest taken out, in r²SCAN at the searches' cutoff, in our DFT code, 3 runs (105 atoms): 263 to 440 s each on 4 vCPUs (AMD EPYC 9755)."]}